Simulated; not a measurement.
{"formula": "Na2InUCl8", "space_group": "P2/m", "property": "refractive index and optical absorption", "method": {"name": "r²SCAN+U by independent particles, moved to HSE06's gap, without excitons, local fields, phonons or spin–orbit coupling", "program": "dft", "known_error": "We have no test on magnets, and in our tests on 54 other crystals with direct gaps over 1.2 eV, it missed the refractive index measured below the gap by 3% on average."}, "notes": ["In a magnet one shift for all transitions is crude, and those within an ion's own shell, which colour many such crystals, are missing. With uranium, spin–orbit coupling could lower the edge by anything from almost nothing to about 1.2 eV, and no value from this spectrum is corrected for that. If p, d or f levels of uranium form a band edge, spin–orbit coupling mixes them, which can brighten a weak or forbidden transition, though not one that parity forbids, and can shrink the spread between polarisations. r²SCAN+U misplaces the f levels of uranium, so the transitions from or to them are unreliable.", "Spin–orbit coupling, which is left out, splits a partly filled f shell, and may change the gap and this spectrum markedly.", "The onsets share the error of HSE06's gap. We have no test on such magnets, and in our tests on four magnetic dioxides of actinides HSE06 missed the measured gap by 0.3 eV on average.", "The remaining notes are on the crystal's structure and ground state.", "The ground state's moments on uranium are the spins alone, without the orbital moments that spin–orbit coupling brings. The real moments on uranium, and their order, may be quite different, or they may vanish.", "In our tests on UO₂, CeO₂ and CeF₃, the gap in r²SCAN+U was about 1 to 3 eV too narrow (against the measured gaps in Chen and Kaltsoyannis, J. Phys. Chem. C 126, 11426, 2022; Lukens et al., Chemical Science, 2023; and Itoh et al., Journal of Luminescence, 2009).", "With spin–orbit coupling a gap in r²SCAN+U is usually too narrow, so it needn't be nearer the real one than the gap without.", "r²SCAN+U can choose the wrong magnetic order, or give one to a crystal that really has none."], "caution": "Some of these results are doubtful; see the notes after them.", "values": {"refractive_index_at_long_wavelengths": 1.76, "electronic_permittivity": 3.1, "refractive_index_at_589_nm": 1.72, "refractive_index_at_589_nm_by_polarisation": {"along b": 1.61, "at 36° from a": 1.73, "at 38° from c": 1.8}, "birefringence_at_long_wavelengths": 0.085, "birefringence_at_589_nm": 0.191, "abbe_number": null, "onset_of_direct_absorption_at_1_per_μm_eV": 1.64, "onset_above_band_gap_eV": 0.16, "onset_of_direct_absorption_at_10_per_μm_eV": 3.8, "direct_absorption_at_589_nm_per_μm": 0.66, "efficiency_of_an_ideal_solar_cell_0.5_μm_thick_by_direct_absorption_percent": 14.6}, "structure": {"cell": {"a": 6.271, "b": 8.212, "c": 6.45, "beta": 92.72}, "sites": [["Na", "2i", 0, 0.2412, 0], ["In", "1g", 0.5, 0, 0.5], ["U", "1h", 0.5, 0.5, 0.5], ["Cl", "2m", 0.2563, 0, 0.1883], ["Cl", "2n", 0.2305, 0.5, 0.1595], ["Cl", "4o", 0.2769, 0.2312, 0.6571]], "relaxed_in": "r²SCAN+U (U = 1 eV on uranium)", "starting_structure": "a calculated one from the Alexandria database"}, "ground_state": {"method": "r²SCAN+U", "program": "dft", "energy_above_hull_meV_per_atom": 53, "magnetic_order": "ferromagnetic", "kind_of_order_is_decided_in_this_method": false}, "notes_on_the_results": {"notes": ["Every transition is moved up by 0.60 eV, which makes the least direct gap 1.48 eV, as in HSE06. That is also its band gap, to within 0.02 eV.", "The transition across r²SCAN+U's least direct gap, at Γ, is weak: its Kane energy 2|p|²/m is 0.02 eV, as a mean over polarisations. No transition at that point up to 3.0 eV higher has a mean Kane energy of 1 eV.", "Some polarisation reaches 1 per μm at 1.58 eV, but from 2.16 to 3.21 eV none does, and only at 3.46 eV do they all. The first polarisation lies along b and the last along b, 0° apart. In between, the strongest absorption falls back to 0.00 per μm, at 2.60 eV.", "Up to 8 eV, the mean ε₂, smoothed by 0.1 eV, has peaks of 0.47 at 1.8 eV, 0.83 at 3.9 eV, 0.72 at 5.7 eV and 3.0 at 7.4 eV.", "Light of 589 nm lies above the direct gap, so the index there is the real part of a complex one, which we haven't tested and which can change fast with the wavelength. The mean index rises by 0.0734 from 656 to 486 nm, for an Abbe number of 9.7, which doesn't count, since the crystal absorbs at or near those wavelengths.", "Sunlight (AM1.5G) offers 29.9 mA/cm² above the band gap of 1.47 eV, of which a film 500 nm thick on a mirror, with no reflection at its front, absorbs 13.7. With only the radiative loss of a perfect absorber with that gap, a film's efficiency would be 14.6%.", "A weaker band lies below the main absorption, and the onset at 1 per μm may be either's.", "The remaining notes are on the crystal's structure and ground state.", "The crystal's relaxation moved far from the starting structure.", "The magnetic order is undecided, since the lowest states are too close to rank with confidence.", "The gap depends on the order: in r²SCAN+U and on the same k-points, another state, with opposed spins and no net moment, has a gap that is 0.05 eV wider."]}, "run_times": {"this_property": ["HSE06 single point with band energies, 2 runs (12 atoms, 24 k-points, bands at 7 k-points, spin-polarised): 3.0 to 5.5 min each on 16 vCPUs (Intel Xeon).", "PBEsol+U single point, 2 runs (12 atoms, 8 k-points, spin-polarised): 18 to 50 s each on 4 vCPUs.", "PBEsol+U search for the lowest filling of the orbitals (12 atoms, 8 k-points, spin-polarised, light settings): 70 s on 4 vCPUs (AMD EPYC).", "r²SCAN+U single point with independent-particle optics, 2 runs (12 atoms, 128 k-points, spin-polarised): 68 s (1 k-point for the optics, 31 empty bands) and 7.8 min (72 empty bands, k·p interpolation between the k-points) on 16 vCPUs (Intel Xeon).", "Together these used 4.8 vCPU-hours."]}}